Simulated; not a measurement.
{"formula": "Y3CuAl4", "space_group": "Pmmn", "property": "relaxed structure and formation energy", "method": {"name": "r²SCAN", "program": "dft", "known_error": "On alloys and other crystals with few anions or none in our tests, it missed measured formation enthalpies by 0.05 eV per atom and volumes by 1.5% on average. Its competing phases and elements may have used any of our builds. Put on one zero, their energies agreed within 0.13 meV per atom in nine of ten, but about one magnetic run in fifty ended in another state."}, "notes": ["A learned potential took the relaxation's first steps, and DFT finished it. No distortion of lower symmetry was looked for, except any that an order of spins or orbitals brings, so the crystal may be unstable against one.", "The hull is built from a list of measured and predicted phases of these elements, in the same method. Most of those were relaxed by a learned potential and then loosely by DFT, which in a few left the potential's cell as it was.", "In our tests the cohesive energies of 22 transition metals missed by 0.4 eV per atom on average, and a compound carries its elements' errors in proportion.", "The states at the Fermi level are averaged over about 0.1 eV.", "A label such as Y1 counts that element's sites, in the structure's order.", "The formation energy is relative to hcp Y (ferromagnetic in r²SCAN, unlike the real metal; the moments lower that metal by about 40 meV per Y atom), fcc Cu and fcc Al.", "Our list of phases has no other structure of this formula, so none was compared."], "structure": {"origin_choice": 2, "cell": {"a": 5.537, "b": 10.786, "c": 5.888}, "sites": [["Y", "2a", 0.25, 0.25, 0.061], ["Y", "4e", 0.25, 0.5081, 0.6776], ["Cu", "2b", 0.25, 0.75, 0.823], ["Al", "4e", 0.25, 0.6095, 0.1628], ["Al", "4f", 0.0068, 0.25, 0.539]], "relaxed_in": "r²SCAN", "before_relaxation": {"source": "a calculated one from the Alexandria database", "space_group": "Pmmn", "origin_choice": 2, "cell": {"a": 5.583, "b": 10.727, "c": 5.907}, "sites": [["Y", "2a", 0.25, 0.25, 0.0641], ["Y", "4e", 0.25, 0.5067, 0.6744], ["Cu", "2b", 0.25, 0.75, 0.8255], ["Al", "4e", 0.25, 0.6045, 0.1627], ["Al", "4f", 0.0071, 0.25, 0.5412]]}}, "values": {"formation_energy_eV_per_atom": -0.422, "energy_above_hull_meV_per_atom": 97, "cohesive_energy_eV_per_atom": 4.25, "band_gap_eV": 0.0, "states_at_fermi_level_per_eV_per_atom": 0.57, "unenhanced_sommerfeld_coefficient_mJ_per_K2_per_mol_of_atoms": 1.34, "density_g_per_cm3": 4.14, "volume_Å3_per_atom": 21.98, "magnetic_order": "none", "dimensions_of_bonding": 3, "is_polar": false, "nearest_neighbours_Å": {"Cu–Al": 2.51, "Y–Cu": 2.75}, "neighbours": {"Y1": "2 Cu at 2.85 Å, 8 Al (2 at 3.12, 2 at 3.36 and 4 at 3.42 Å) and 2 Y at 3.58 Å", "Y2": "1 Cu at 2.75 Å, 8 Al at 3.06 to 3.23 Å and 3 Y (2 at 3.47 and 1 at 3.58 Å)", "Cu": "4 Al (2 at 2.51 and 2 at 2.56 Å) and 4 Y (2 at 2.75 and 2 at 2.85 Å)", "Al1": "1 Cu at 2.51 Å, 3 Al (2 at 2.72 and 1 at 3.03 Å) and 6 Y at 3.06 to 3.42 Å", "Al2": "1 Cu at 2.56 Å, 4 Al (1 at 2.69, 2 at 2.72 and 1 at 2.84 Å) and 6 Y at 3.12 to 3.36 Å"}, "lowest_mixture_of_other_formulas": [{"formula": "YAl2", "space_group": "Fd-3m", "share_of_atoms": 0.375, "formation_energy_eV_per_atom": -0.581, "structure_is_from": "the Materials Project"}, {"formula": "YCuAl", "space_group": "P-62m", "share_of_atoms": 0.375, "formation_energy_eV_per_atom": -0.483, "structure_is_from": "the Materials Project"}, {"formula": "YAl", "space_group": "Pbcm", "share_of_atoms": 0.25, "formation_energy_eV_per_atom": -0.479, "structure_is_by_analogy": true}], "energy_above_that_mixture_meV_per_atom": 97}, "notes_on_the_results": {"notes": ["No lower state came from starting with parallel or opposed spins."]}, "run_times": {"relaxation_and_ground_state": ["The learned potential PET-MAD, first guess at the structure, which DFT may not use (16 atoms): 19 s on 4 vCPUs (AMD EPYC).", "r²SCAN single point, 3 runs (16 atoms): from 16 s (100 k-points, light settings) to 52 s (36 k-points, spin-polarised) on 4 vCPUs (Intel Xeon), summing to 84 s.", "r²SCAN single point, 9 runs: from 14 s (16 atoms, 100 k-points, spin-polarised, light settings) to 45 s (32 atoms, 60 k-points, spin-polarised, light settings) on 16 vCPUs, summing to 3.6 min.", "r²SCAN relaxation (16 atoms, 120 k-points, 5 steps): 11 s on 16 vCPUs (Intel Xeon).", "r²SCAN single point with band energies (16 atoms, 144 k-points, bands at 137 k-points): 19 s on 16 vCPUs (Intel Xeon).", "Together these used 72 vCPU-minutes."]}}